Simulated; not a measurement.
{"formula": "Ca4Ni3(CN)2C", "space_group": "C2/m", "property": "relaxed structure and formation energy", "method": {"name": "r²SCAN", "program": "dft", "known_error": "On alloys and other crystals with few anions or none in our tests, it missed measured formation enthalpies by 0.05 eV per atom and volumes by 1.5% on average. Its competing phases and elements may have used any of our builds. Put on one zero, their energies agreed within 0.13 meV per atom in nine of ten, but about one magnetic run in fifty ended in another state."}, "notes": ["A learned potential took the relaxation's first steps, and DFT finished it. No distortion of lower symmetry was looked for, except any that an order of spins or orbitals brings, so the crystal may be unstable against one.", "The hull is built from a list of measured and predicted phases of these elements, in the same method. Most of those were relaxed by a learned potential and then loosely by DFT, which in a few left the potential's cell as it was.", "In our tests the cohesive energies of 22 transition metals missed by 0.4 eV per atom on average, and a compound carries its elements' errors in proportion.", "The states at the Fermi level are averaged over about 0.1 eV.", "A label such as Ca1 counts that element's sites, in the structure's order.", "Our list of phases has no other structure of this formula, so none was compared."], "values": {"formation_energy_eV_per_atom": -0.461, "energy_above_hull_meV_per_atom": 72, "cohesive_energy_eV_per_atom": 5.02, "band_gap_eV": 0.0, "states_at_fermi_level_per_eV_per_atom": 0.4, "unenhanced_sommerfeld_coefficient_mJ_per_K2_per_mol_of_atoms": 0.94, "density_g_per_cm3": 3.74, "volume_Å3_per_atom": 14.82, "magnetic_order": "none", "dimensions_of_bonding": 3, "is_polar": false, "nearest_neighbours_Å": {"C–N": 1.28, "Ni–C": 1.75, "Ca–N": 2.36, "Ca–C": 2.57}, "neighbours": {"Ca1": "3 N (1 at 2.36 and 2 at 2.57 Å), 2 Ni at 2.89 Å and 4 C (2 at 2.98 and 2 at 3.04 Å) [1 more C at 3.59 Å]", "Ca2": "3 C at 2.57 Å and 2 N at 2.61 Å", "Ni1": "2 C at 1.85 Å (180° apart) and 4 Ni at 2.59 Å", "Ni2": "2 C at 1.75 and 1.82 Å (173° apart) and 2 Ni at 2.59 Å", "C1": "4 Ni (2 at 1.82 and 2 at 1.85 Å) and 2 Ca at 2.57 Å", "C2": "1 N at 1.28 Å, 1 Ni at 1.75 Å (N–C–Ni 159°) and 6 Ca (2 at 2.57, 2 at 2.98 and 2 at 3.04 Å)", "N": "1 C at 1.28 Å and 5 Ca (1 at 2.36, 2 at 2.57 and 2 at 2.61 Å)"}, "shortest_distances_of_other_pairs_Å": {"Ca–Ca": 3.38}, "lowest_mixture_of_other_formulas": [{"formula": "CaNiC2", "space_group": "Cc", "share_of_atoms": 0.5, "formation_energy_eV_per_atom": -0.273, "structure_is_from": "our own calculations"}, {"formula": "CaNiN", "space_group": "P4_2/mmc", "share_of_atoms": 0.375, "formation_energy_eV_per_atom": -0.76, "structure_is_from": "the Materials Project"}, {"formula": "Ca2N", "space_group": "R-3m", "share_of_atoms": 0.125, "formation_energy_eV_per_atom": -0.897, "structure_is_from": "the Materials Project"}], "energy_above_that_mixture_meV_per_atom": 72}, "structure": {"cell": {"a": 11.462, "b": 3.695, "c": 9.014, "beta": 111.34}, "sites": [["Ca", "4i", 0.1058, 0, 0.4092], ["Ca", "4i", 0.2639, 0, 0.8367], ["Ni", "2a", 0, 0, 0], ["Ni", "4i", 0.4517, 0, 0.1711], ["C", "2b", 0, 0.5, 0], ["C", "4i", 0.3865, 0, 0.3191], ["N", "4i", 0.3028, 0, 0.3826]], "relaxed_in": "r²SCAN", "before_relaxation": {"source": "a calculated one, made by putting other elements into a structure from the Materials Project or the Crystallography Open Database and relaxing it with the learned potential PET-OMat", "space_group": "C2/m", "cell": {"a": 11.395, "b": 3.746, "c": 9.202, "beta": 111.6}, "sites": [["Ca", "4i", 0.1082, 0, 0.4039], ["Ca", "4i", 0.2622, 0, 0.8396], ["Ni", "2a", 0, 0, 0], ["Ni", "4i", 0.4564, 0, 0.1735], ["C", "2b", 0, 0.5, 0], ["C", "4i", 0.3915, 0, 0.3202], ["N", "4i", 0.312, 0, 0.3887]]}}, "notes_on_the_results": {"notes": ["Through its 3 N, Ca1 shares edges with 3 Ca, and corners with 6 Ca (Ca–N–Ca 92 to 173°). Through its 2 N, Ca2 shares an edge with 1 Ca, and corners with 6 Ca (Ca–N–Ca 90 to 173°). That count leaves out Ni and C.", "The formation energy is relative to fcc Ca, ferromagnetic fcc Ni, graphite and N₂ molecules.", "No lower state came from starting with parallel or opposed spins. The first, coarse run had moments, which died in the relaxation."]}, "run_times": {"relaxation_and_ground_state": ["The learned potential PET-OMat, first guess at the structure, which DFT may not use (12 atoms): 8 s on 4 vCPUs (AMD EPYC).", "r²SCAN single point, 6 runs (12 atoms): from 8 s (54 k-points, spin-polarised) to 20 s (240 k-points, light settings) on 4 vCPUs (AMD EPYC), summing to 95 s.", "r²SCAN single point, 8 runs: from 9 s (12 atoms, 225 k-points, spin-polarised, light settings) to 32 s (24 atoms, 108 k-points, spin-polarised, light settings) on 16 vCPUs (AMD EPYC), summing to 2.6 min.", "r²SCAN relaxation, 2 runs (12 atoms, 240 k-points, spin-polarised, 8 steps): 39 to 41 s each on 16 vCPUs (AMD EPYC).", "r²SCAN single point with band energies (12 atoms, 288 k-points, bands at 341 k-points): 20 s on 16 vCPUs (AMD EPYC).", "Together these used 75 vCPU-minutes."]}}